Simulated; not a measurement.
{"material": "amorphous Mo₄₇N₃₃Ti₂₀", "nominal_atomic_percent": {"Mo": 47.0, "N": 33.0, "Ti": 20.0}, "how_its_cells_were_made": "The learned potential PET-MAD-S 1.6 cooled 6 melts of about 100 atoms (starting temperature 3200 to 3500 K) at 75 to 230 K/ps, with its pressure corrected to DFT's, to 45% of their starting temperature, and then to 300 K in a few ps. VASP, in r²SCAN at one k-point, without spin, then relaxed each glass's atoms and volume at 0 K. Springs keep nitrogen atoms from pairing while a cell is hot, so a real melt might lose that nitrogen as gas. So fast a quench leaves more disorder than a real glass has, and the composition may really crystallise or unmix.", "cell": "Number 2 of 6. One cell's values scatter about the glass's.", "atoms_in_the_cell": {"Mo": 48, "N": 34, "Ti": 20}, "structure": {"method": "A learned potential's quench, relaxed in r²SCAN by VASP.", "cubic_cell_side_angstrom": 10.866, "positions_angstrom": {"Mo": [[1.97, 2.8, 8.0], [6.73, 4.6, 5.42], [10.53, 1.94, 6.52], [2.77, 0.98, 3.35], [8.16, 1.69, 2.35], [7.15, 4.36, 2.33], [0.16, 5.06, 5.89], [5.33, 2.6, 2.04], [10.13, 9.88, 6.76], [9.61, 2.92, 9.06], [8.22, 0.77, 5.31], [8.98, 7.36, 2.39], [6.67, 9.89, 6.96], [6.95, 8.41, 0.95], [6.97, 4.56, 9.09], [1.72, 8.91, 7.41], [4.52, 0.35, 7.05], [2.78, 0.1, 9.21], [4.4, 8.69, 7.96], [4.86, 2.29, 9.0], [2.64, 3.67, 2.13], [4.66, 4.73, 3.81], [8.93, 9.96, 2.0], [8.7, 6.14, 4.81], [5.0, 6.39, 8.59], [2.26, 6.38, 6.91], [9.41, 1.12, 0.15], [0.72, 8.77, 10.07], [0.29, 2.42, 2.86], [4.36, 8.89, 10.66], [0.49, 5.01, 8.94], [7.23, 7.18, 6.63], [0.09, 7.64, 5.12], [4.42, 4.1, 6.83], [2.02, 0.71, 6.24], [3.8, 9.42, 2.14], [2.37, 3.24, 4.98], [0.26, 0.42, 8.84], [9.11, 9.52, 10.24], [7.28, 2.54, 7.2], [8.95, 4.8, 7.3], [9.38, 3.89, 0.6], [6.15, 0.04, 1.7], [6.47, 7.17, 3.42], [10.41, 7.33, 7.97], [6.01, 10.68, 9.83], [6.97, 7.96, 9.19], [3.3, 4.33, 10.28]], "N": [[2.76, 8.93, 9.29], [10.04, 1.58, 4.57], [3.88, 0.13, 5.04], [3.3, 8.18, 6.26], [5.44, 5.79, 2.31], [1.77, 10.06, 2.85], [7.57, 10.75, 3.47], [9.15, 3.51, 2.63], [10.04, 8.82, 3.51], [1.68, 7.38, 0.56], [2.44, 4.95, 8.44], [7.49, 4.71, 0.23], [1.66, 5.47, 2.38], [5.74, 8.95, 2.57], [1.92, 1.79, 1.57], [4.16, 6.43, 10.56], [3.94, 2.75, 3.57], [6.36, 8.46, 5.23], [5.29, 2.23, 7.03], [3.37, 5.18, 5.44], [5.77, 5.73, 6.8], [7.17, 2.61, 5.08], [0.0, 3.63, 7.5], [7.6, 9.82, 8.78], [2.95, 2.25, 9.77], [9.88, 5.94, 1.26], [0.96, 9.72, 5.66], [9.17, 8.04, 6.35], [8.25, 6.39, 8.43], [10.49, 9.0, 0.91], [4.99, 4.29, 8.87], [3.07, 7.76, 3.17], [0.58, 3.86, 4.38], [10.19, 0.72, 2.13]], "Ti": [[3.34, 6.51, 1.54], [2.63, 9.18, 4.64], [2.47, 6.84, 9.55], [0.97, 8.3, 2.31], [5.27, 2.02, 5.01], [1.17, 2.55, 10.72], [5.64, 10.08, 4.27], [8.54, 0.65, 8.33], [5.99, 6.09, 0.46], [4.75, 6.96, 5.63], [8.87, 6.33, 10.41], [0.84, 5.6, 0.58], [3.7, 1.21, 0.54], [7.04, 2.54, 10.7], [2.25, 6.21, 4.06], [10.56, 5.13, 3.02], [8.36, 9.01, 4.7], [0.91, 10.86, 1.15], [0.09, 10.72, 4.1], [9.0, 3.34, 4.62]]}}, "density": {"method": "The volume that VASP's r²SCAN gave after the learned potential's quench.", "known_error": "Against 31 measured amorphous metals it was 3% high on average, and its root-mean-square error in a change was 9%.", "g_per_cm3": 7.82}, "resistivity": {"method": "Calculated by the Kubo–Greenwood formula, in r²SCAN without spin, by our plane-wave PAW DFT code, at 500 eV on a shifted 3×3×3 mesh. The formula's delta function is broadened to a half-width of 0.1 eV at 1/e of its height. The conductivity is averaged over the axes. The structure is VASP's relaxed one, with no thermal motion, so the temperature enters only by the Fermi function. Spin–orbit coupling, localisation beyond the cell, and a real sample's impurities, voids and surfaces are left out.", "known_error": "It narrowly missed our bar on 93 measured amorphous metals with under 40% of Mn, Fe and Co. It was about 10% low on average, and the root-mean-square error of the logarithm was 26% (32% among films), against 53% for one constant. By a split made afterwards, the 71 that are based on transition metals give 21% against 28%, with 83% of clearly different pairs in the right order, where our bar is 85%. All ten that measure over 300 µΩ cm came out at 0.4 to 0.7 of that. Only one of the 93 held nitrogen, and none was a boride or phosphide of an early transition metal.", "cautions": ["Some of these results are doubtful; see the notes after them."], "at_300_k_microohm_cm": 197.0, "at_other_broadenings_microohm_cm": {"0.05 eV": 216.0, "0.2 eV": 183.0, "0.4 eV": 171.0}, "notes_on_the_results": {"cautions": ["In this cell, the program found no broadening at which the conductivity is level at 300 K.", "Among the checked alloys that were calculated at 100 to 200 µΩ cm, one constant did as well as this method (22%), so a small difference from another such alloy may not be real."]}}, "density_of_states": {"method": "Our sums over the same levels, in r²SCAN without spin, by our plane-wave PAW DFT code, each broadened by exp(−x²/s²) with s = 0.15 eV, and counting both spins.", "known_error": "It wasn't checked against measurements. A measured Sommerfeld coefficient is larger than the bare one, by the electrons' coupling to vibrations and spins.", "at_the_fermi_level_per_ev_and_atom": 0.52}, "run_times": ["r²SCAN ground state and Kubo–Greenwood sums in our DFT code (102 atoms): 188 s on 16 vCPUs (AMD EPYC)."]}